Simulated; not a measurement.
{"formula": "AgBi3O2(PO4)2", "space_group": "P1", "property": "surface energy and band edges", "of": {"face": "(0 0 1)", "terminations": ["Ag, with O at 0.08 Å beneath it as cut", "O, with BiO at 0.51 Å beneath it as cut"]}, "method": {"name": "r²SCAN on a slab, with HSE06 for the band edges that are marked so", "program": "dft", "known_error": "In our tests on ten faces, ionisation energies were on average 0.4 eV off in HSE06 and 0.8 in r²SCAN, and up to 1.1 and 1.7 too low (MgO), and seven faces' affinities 0.3 and 0.4 eV off on average, and up to 0.9 and 1.2; the surface energy is untested."}, "notes": ["The band edges are the crystal's own, and leave out the face's states in the gap, which either side may hold.", "The cut breaks 8.1 Bi–O (2.26 to 2.42 Å) and 5.4 Ag–O (2.31 to 2.55 Å) bonds per nm², for the two new faces together.", "The slab's two sides differ, so its energy and stress are their means, and any pair of numbers is in the order of the terminations.", "The slab is bare and stoichiometric. A learned potential (PET-OMat) chose its cut and starting positions, from which r²SCAN relaxed it, with its middle held. A reconstruction may have been missed.", "The remaining notes are on the crystal's structure and ground state.", "r²SCAN puts Cu's and Ag's filled d levels too high, so such a compound's gap is typically 0.8 to 1.5 eV too narrow, and can close.", "With spin–orbit coupling a gap in r²SCAN is usually too narrow, so it needn't be nearer the real one than the gap without."], "values": {"mean_surface_energy_J_per_m2": 0.61, "ionisation_energy_eV": [5.4, 6.25], "electron_affinity_eV": [2.74, 3.59], "ionisation_energy_hse06_eV": [6.15, 7.09], "electron_affinity_hse06_eV": [2.43, 3.37], "empty_surface_states_below_conduction_bottom_eV": 0.41, "mean_tensile_surface_stress_averaged_over_directions_N_per_m": -0.2, "outer_atoms_move_out_from_slab_middle_A": [{"Ag": -0.65}, {"O": -0.21}]}, "structure": {"cell": {"a": 5.673, "b": 6.636, "c": 6.885, "alpha": 105.64, "beta": 109.56, "gamma": 99.34}, "sites": [["Ag", "1a", 0, 0, 0], ["Bi", "1a", 0.18, 0.5857, 0.072], ["Bi", "1a", 0.4304, 0.1922, 0.7336], ["Bi", "1a", 0.7499, 0.4104, 0.327], ["P", "1a", 0.3911, 0.6506, 0.6555], ["P", "1a", 0.8098, 0.9665, 0.4295], ["O", "1a", 0.2112, 0.6411, 0.4251], ["O", "1a", 0.2132, 0.5123, 0.7303], ["O", "1a", 0.3527, 0.3189, 0.064], ["O", "1a", 0.5036, 0.8876, 0.8157], ["O", "1a", 0.5965, 0.0818, 0.4408], ["O", "1a", 0.6054, 0.5406, 0.6436], ["O", "1a", 0.6696, 0.7254, 0.2754], ["O", "1a", 0.8249, 0.3502, 0.0138], ["O", "1a", 0.9751, 0.0839, 0.3334], ["O", "1a", 0.9912, 0.9746, 0.6555]], "relaxed_in": "r²SCAN", "starting_structure": "a guess, made by putting other elements into another crystal's structure, and relaxing or resizing it with learned potentials", "slab": {"atoms": 48, "thickness_A": 18.2, "surface_cell": {"a": 5.67, "b": 6.64, "gamma": 99.3}}}, "ground_state": {"method": "r²SCAN", "program": "dft", "energy_above_hull_meV_per_atom": 5, "magnetic_order": "none"}, "notes_on_the_results": {"notes": ["The values leave out spin–orbit coupling, which takes the crystal's gap from 2.65 to 2.19 eV, and can move both band edges."]}, "run_times": {"this_property": ["The learned potential PET-OMat, first guess at the structure, which DFT may not use (16 atoms): 11 s on 4 vCPUs (AMD EPYC).", "The learned potential PET-OMat, screening and relaxations of candidate slabs, 5 runs (at most 128 atoms): from 2.2 min (1 face) to 12 min (16 faces) on 16 vCPUs, summing to 23 min.", "r²SCAN single point, 18 runs: from 6 s (32 atoms, 24 k-points) to 7.3 min (96 atoms, 40 k-points, cell with vacuum) on 16 vCPUs, summing to 29 min.", "r²SCAN single point, 6 runs: from 25 s (16 atoms, 48 k-points) to 33 s (16 atoms, 64 k-points) on 4 vCPUs (Intel Xeon), summing to 2.9 min.", "r²SCAN relaxation in a fixed cell, 2 runs (9 k-points, cell with vacuum): 47 s (32 atoms, 10 steps) and 71 s (48 atoms, 9 steps) on 16 vCPUs (Intel Xeon).", "r²SCAN single point with band energies (48 atoms, 16 k-points, bands at 29 k-points, cell with vacuum): 90 s on 16 vCPUs (Intel Xeon).", "r²SCAN single point with band energies, 2 runs (16 atoms, bands at 1 k-point): 22 s (48 k-points) and 23 s (36 k-points) on 4 vCPUs (Intel Xeon).", "HSE06 single point with band energies (16 atoms, 48 k-points, bands at 3 k-points): 52 s on 16 vCPUs (Intel Xeon).", "HSE06 single point (32 atoms, 6 k-points, cell with vacuum): 27 s on 16 vCPUs (AMD EPYC).", "Together these used 15 vCPU-hours.", "These runs were for 7 cuts of its faces together."]}}